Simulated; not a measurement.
{"formula": "Hf3RhPd2Al3", "space_group": "P-62m", "property": "orbital make-up of the electronic states", "method": {"name": "r²SCAN, with Löwdin's projections of the states", "program": "our DFT code", "known_error": "In our tests on 61 crystals, our DFT code and VASP agreed within 0.05 eV on a centre and 1 point on a share nine times in ten, but another choice of orbitals often changes a share by 10 to 60% of itself, and typically moves a centre by 0.1 eV, or by 0.3 for an early metal's d and 0.7 for a metal's p."}, "notes": ["Our DFT code projects the states on free atoms' orbitals, made orthogonal by Löwdin's method, and our own script averages over energy, so counts and shares are approximate.", "A shell's centre is the mean energy of the middle 80% of its filled states, over all its element's atoms, and its marks are the means around their 10% and 90% points. Its count includes its share of the bonds, so a formally empty shell has one too.", "Energies are from the Fermi level, and states are counted down to −12 eV, or −17 for Hf 5d and Al 3p. A shell may have gaps between its marks, so its centre is a mean and needn't be a level. Weight in a distant band can pull a mark far out, and the centre too.", "Densities of states are of both spins, and are converged to about 5%, except beside narrow peaks and in dips. Those at the Fermi level are averaged over about 0.1 eV, so beside a steep edge they take in its tail.", "The rest of the states lies in shells that aren't named, such as most elements' outer s, or in no orbital, as between the atoms. Most metals' empty p shells aren't projected on, so their neighbours' counts and shares take in part of that weight.", "These states are calculated without spin–orbit coupling, which would split Hf 5d."], "values": {"filled_shells": {"Hf 5d": {"electrons_per_atom": 2.9, "centre_eV": -2.55, "lower_mark_eV": -5.6, "upper_mark_eV": -0.3}, "Rh 4d": {"electrons_per_atom": 8.4, "centre_eV": -3.04, "lower_mark_eV": -4.8, "upper_mark_eV": -1.1}, "Pd 4d": {"electrons_per_atom": 9.1, "centre_eV": -4.22, "lower_mark_eV": -5.2, "upper_mark_eV": -2.9}, "Al 3p": {"electrons_per_atom": 2.4, "centre_eV": -2.96, "lower_mark_eV": -6.2, "upper_mark_eV": -0.4}}, "states_at_the_fermi_level_per_eV_per_atom": 0.62, "mean_states_per_eV_per_atom_in_ranges_from_the_fermi_level": {"−1.5 to 0 eV": 0.62, "−0.3 to 0 eV": 0.65, "0 to 0.3 eV": 0.36, "0 to 1.5 eV": 0.54}, "shares_at_the_fermi_level_percent": {"Hf 5d": 50, "Al 3p": 27, "Pd 4d": 8, "Rh 4d": 6, "the rest": 10}, "states_at_the_fermi_level_per_eV_per_atom_of_its_element": {"Hf 5d": 0.92, "Rh 4d": 0.36, "Pd 4d": 0.21, "Al 3p": 0.5}}, "structure": {"cell": {"a": 7.146, "c": 3.494}, "sites": [["Hf", "3f", 0.3997, 0, 0], ["Rh", "1a", 0, 0, 0], ["Pd", "2d", "1/3", "2/3", 0.5], ["Al", "3g", 0.7436, 0, 0.5]], "relaxed_in": "r²SCAN", "starting_structure": "a calculated one from the Open Quantum Materials Database"}, "ground_state": {"method": "r²SCAN", "program": "our DFT code", "energy_above_hull_meV_per_atom": 22, "magnetic_order": "none"}, "notes_on_the_results": {"notes": ["Within 1.5 eV of the Fermi level the density of states, per eV and atom and averaged over about 0.1 eV, is highest (1.11) at +1.30 eV. Within 1.5 eV of the Fermi level it is lowest (0.27) at +0.25 eV."]}, "run_times": {"this_property": ["Our DFT code, r²SCAN single point with density of states (9 atoms, 360 k-points, 2,299-point k-mesh for the density of states): 25 s on 16 vCPUs (AMD EPYC)."]}}